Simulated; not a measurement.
{"subject": "A step of wet etching: the Si–O bond of Si(OH)₃–OCH₃, attacked in water by F⁻, with 3 further water molecules", "context": "The cluster is a free molecule that stands for one site of deposited SiO₂, with no lattice to hold it. The etchant is met in ammonium fluoride and buffered HF. Clusters and etchants are crossed systematically, so this needn't be a workable etch, and one step's rate isn't a film's etch rate.", "cluster_smiles": "C[O:2][Si:1](O)(O)O", "etchant_smiles": "[F-:3]", "numbered_atoms": "1 is the centre, 2 leaves it, and 3 or an atom like it attacks. Protons on N, O, S and halogens are free to move, so the names are of the starting forms.", "total_charge": -1, "method": {"search": "A learned potential (OrbMol-v2), with a correction for the solvent that we fitted to DFT, searched at random for the complexes, intermediates and saddles, with protons passing directly or by way of the other molecules. It kept only paths on which the named etchant breaks the named bond, though a water may bind the centre too, and which leave the cluster's other bonds whole. So an attack by another of the molecules, on another bond or on a capping group may be faster. Most of that search ran on a quicker network that we taught to copy the potential, which then refined the lowest. All structures are closed shells, so no path by way of radicals, or of the solid's own electrons and holes, was searched.", "structures_and_vibrations": "B3LYP-D4 in PySCF, in a C-PCM continuum of water with SMD's radii (but at least 2 Å for metals), then converged the lowest candidates, followed each saddle downhill to both its ends by relaxations in short steps, and gave the vibrations, by differences of its forces. Its basis is def2-SVP on H to F, and def2-TZVP on heavier atoms without the main groups' f functions, with diffuse functions on N, chalcogens and halogens. Every structure, vibration and energy here is from DFT or beyond. ", "energies": "Final energies are single points by PySCF, in the def2-TZVPD basis with density fitting, in SMD's continuum of water at 25 °C, with SMD18's radii for Br and I and at least 2 Å for each metal. Elements past Kr have def2's scalar-relativistic core potentials, and there is no other relativity, no spin–orbit coupling and no counterpoise correction. The second continuum is C-PCM, with 1.2 times the van der Waals radii (1.32 Å for H, and at least 2.4 Å for metals) and no surface tensions. The values in a vacuum are on the same structures. There most ions with two or more negative charges don't bind their last electrons, which only the basis holds in. CCSD(T) is a composite estimate of its basis limit in a vacuum, with ωB97M-V's solvation energy added: Hartree–Fock in quadruple zeta, MP2's correlation extrapolated from triple and quadruple zeta (both by PySCF), and Psi4's DLPNO-CCSD(T) less its local MP2 in triple zeta, with its normal cut-offs, but for a tight one on pairs and looser ones on triples. The bases are jun-cc-pV(n+d)Z for H, B to F and Al to Cl, cc-pwCVnZ for the d block, and aug-cc-pwCVnZ less its highest diffuse shell for the heavier p block, with core potentials from Cu on. The d block's outer cores and the heavier p block's d shells are correlated, and other cores are frozen. On 14 small reactions of ours, the local approximation was 0.014 eV (0.6% of their mean size) from canonical CCSD(T) on average, and at most 0.04 eV (3%), and bound every complex a little too weakly.", "charges_and_bond_orders": "Charges, Wiberg's bond orders (both in intrinsic atomic orbitals) and frontier levels are ωB97M-V's in SMD. Atoms are numbered by their lines in that point's own structure, and angles are in degrees.", "free_energies": "A free energy adds to each method's energy the zero-point and thermal terms of a rigid rotor and harmonic oscillator, with Grimme's free-rotor entropy for soft modes, at 1 mol/L. Each state is the lowest arrangement that was found for it, with no symmetry number or entropy of conformers, so values are for one bond. Changes of conformer and of hydrogen bonds, the moves of protons away from an intermediate's centre or within the reactants' and products' complexes, and a metal's uptake of water are all taken to be fast.", "barriers_and_rates": "The barrier is the largest rise in free energy along the path, from the separate reactants, their complex, or any intermediate that is reached before that rise's top. B3LYP-D4, with estimated thermal terms, judges which minima off the path are so reached. But where such a minimum seemed deep enough to raise the barrier, and its way in lay within about 30 kJ/mol of that top, ωB97M-V at 25 °C settles it for all methods. Every method's barrier is along the path that is lowest by ωB97M-V, which needn't be its own lowest. Rates are Eyring's, with no tunnelling or recrossing. The continuum is that of pure water at 25 °C at every temperature, which is a rough stand-in for a hot or concentrated bath, and its own entropy is counted in the energy. Bringing molecules together costs a gas's entropy here, so a barrier from the separate reactants probably grows too fast with temperature, by roughly 15 kJ/mol in 100 K, and these rates give no reliable activation energy."}, "known_errors": "These calculations missed their check against measurements, in every method. On 31 measured rates of molecules in water, ωB97M-V's barriers are 13 kJ/mol (17%) off on average, which is over a hundredfold in rate. It orders 49 of 53 clearly different pairs of molecules' rates rightly, but its differences are about as far off as the measured ones are large. Against 19 etch rates of Si, Ge and their compounds, each taken as one site's barrier, it's 27 kJ/mol (30%) off, and orders only 16 of 21 clear pairs rightly, so it doesn't predict selectivities. Its 22 activation energies are 30 kJ/mol (51%) too low on average. No molecule tested an oxidation, fluoride's attack on Si, or any bond of Si or Ge but Si–O, and nothing tested HfO₂, ZrO₂, a low-k film or any III–V compound but AlN. For Si–O bonds, ωB97M-V's barriers are 13 kJ/mol (19%) too high on average for four methylsiloxanes with H₃O⁺ and OH⁻, but 30 (30%) too low against six etch rates of silica. In our own tests, three new searches in place of the one, with an earlier and less thorough way of following them up, moved 102 barriers by 4 kJ/mol (6%) on average, 13 of them by over 10, and by at most 26. Converging and vibrating the structures again in a triple-zeta basis on every atom moved 21 smaller cases' barriers by 1.2 kJ/mol (1.4%) on average, and by at most 4. The forces leave out the grid's response. Adding it, on a finer grid, moved 34 structures' free energies by 0.3 kJ/mol on average (0.4% of a typical barrier), and by at most 3.", "separate_reactants": {"about": "The zero of every level is the cluster alone at 1 mol/L, and the etchant together with its waters at 1 mol/L, each in the continuum.", "cluster": {"centre": "Si3", "centre's_charge": 1.97, "centre's_neighbours": [{"atoms": "Si3–O2", "group": "O(C), which leaves", "length_ang": 1.628, "bond_order": 0.73, "charge": -0.78, "hydrogen_bonds_accepted": 0}, {"atoms": "Si3–O4", "group": "OH", "length_ang": 1.635, "bond_order": 0.75, "charge": -0.92, "hydrogen_bonds_accepted": 0, "angle_from_the_leaving_atom": 114}, {"atoms": "Si3–O5", "group": "OH", "length_ang": 1.634, "bond_order": 0.75, "charge": -0.92, "hydrogen_bonds_accepted": 0, "angle_from_the_leaving_atom": 108}, {"atoms": "Si3–O6", "group": "OH", "length_ang": 1.634, "bond_order": 0.75, "charge": -0.92, "hydrogen_bonds_accepted": 0, "angle_from_the_leaving_atom": 107}], "highest_filled_eV": -10.908, "lowest_empty_eV": 0.678}, "etchant_with_its_waters": {"molecules": "F⁻ + 3 H₂O", "highest_filled_eV": -11.043, "imaginary_modes_counted_as_real_per_cm": ["44i"]}}, "mechanism": "associative: the centre takes a new group, and the bond breaks afterwards", "lowest_path_found": [{"point": "the reactants' complex", "molecules": "SiCH₆O₄ + F⁻ + 3 H₂O", "free_energy_at_25_C_kJ_per_mol": {"ωB97M-V": 11.4, "PBE0-D3(BJ)": 5.3, "r²SCAN-D4": 1.0, "LC-ωPBE-D3(BJ)": 15.2, "CCSD(T)": 14.8, "ωB97M-V in C-PCM": 3.3}, "energy_without_thermal_terms_by_ωB97M-V_kJ_per_mol": -62.4, "centre": "Si3", "centre's_charge": 1.92, "centre's_neighbours": [{"atoms": "Si3–O2", "group": "O(C), which leaves", "length_ang": 1.641, "bond_order": 0.7, "charge": -0.78, "hydrogen_bonds_accepted": 0}, {"atoms": "Si3–O4", "group": "OH", "length_ang": 1.632, "bond_order": 0.76, "charge": -0.95, "hydrogen_bonds_accepted": 0, "angle_from_the_leaving_atom": 103}, {"atoms": "Si3–O5", "group": "OH", "length_ang": 1.631, "bond_order": 0.77, "charge": -0.96, "hydrogen_bonds_accepted": 0, "angle_from_the_leaving_atom": 108}, {"atoms": "Si3–O6", "group": "OH", "length_ang": 1.637, "bond_order": 0.76, "charge": -0.95, "hydrogen_bonds_accepted": 0, "angle_from_the_leaving_atom": 111}]}, {"point": "saddle 1", "what": "Between the two ends of its descents, Si3–F7 forms.", "unstable_mode_per_cm": "159i", "that_mode_mostly_changes": ["Si3–F7"], "free_energy_at_25_C_kJ_per_mol": {"ωB97M-V": 38.5, "PBE0-D3(BJ)": 45.3, "r²SCAN-D4": 35.3, "LC-ωPBE-D3(BJ)": 48.1, "CCSD(T)": 41.7, "ωB97M-V in C-PCM": 36.2}, "energy_without_thermal_terms_by_ωB97M-V_kJ_per_mol": -33.4, "centre": "Si3", "centre's_charge": 1.89, "centre's_neighbours": [{"atoms": "Si3–O2", "group": "O(C), which leaves", "length_ang": 1.691, "bond_order": 0.6, "charge": -0.75, "hydrogen_bonds_accepted": 1}, {"atoms": "Si3–O4", "group": "OH", "length_ang": 1.662, "bond_order": 0.71, "charge": -0.93, "hydrogen_bonds_accepted": 0, "angle_from_the_leaving_atom": 98}, {"atoms": "Si3–O5", "group": "OH", "length_ang": 1.652, "bond_order": 0.74, "charge": -0.93, "hydrogen_bonds_accepted": 0, "angle_from_the_leaving_atom": 98}, {"atoms": "Si3–O6", "group": "OH", "length_ang": 1.65, "bond_order": 0.74, "charge": -0.92, "hydrogen_bonds_accepted": 0, "angle_from_the_leaving_atom": 94}, {"atoms": "Si3–F7", "group": "F", "length_ang": 2.151, "bond_order": 0.24, "charge": -0.66, "hydrogen_bonds_accepted": 2, "angle_from_the_leaving_atom": 177}]}, {"point": "intermediate 1", "what": "an adduct", "molecules": "SiCH₆O₄F⁻ + 3 H₂O", "free_energy_at_25_C_kJ_per_mol": {"ωB97M-V": 25.7, "PBE0-D3(BJ)": 30.7, "r²SCAN-D4": 22.3, "LC-ωPBE-D3(BJ)": 35.3, "CCSD(T)": 25.4, "ωB97M-V in C-PCM": 20.5}, "energy_without_thermal_terms_by_ωB97M-V_kJ_per_mol": -58.5, "centre": "Si3", "centre's_charge": 1.9, "centre's_neighbours": [{"atoms": "Si3–O2", "group": "O(C), which leaves", "length_ang": 1.735, "bond_order": 0.55, "charge": -0.75, "hydrogen_bonds_accepted": 1}, {"atoms": "Si3–O4", "group": "OH", "length_ang": 1.681, "bond_order": 0.7, "charge": -0.93, "hydrogen_bonds_accepted": 0, "angle_from_the_leaving_atom": 92}, {"atoms": "Si3–O5", "group": "OH", "length_ang": 1.69, "bond_order": 0.67, "charge": -0.88, "hydrogen_bonds_accepted": 1, "angle_from_the_leaving_atom": 89}, {"atoms": "Si3–O6", "group": "OH", "length_ang": 1.691, "bond_order": 0.66, "charge": -0.89, "hydrogen_bonds_accepted": 1, "angle_from_the_leaving_atom": 92}, {"atoms": "Si3–F7", "group": "F", "length_ang": 1.772, "bond_order": 0.46, "charge": -0.67, "hydrogen_bonds_accepted": 0, "angle_from_the_leaving_atom": 177}]}, {"point": "saddle 2", "what": "Between the two ends of its descents, Si3–O2 breaks, H16 moves from O6 to O9 and H17 moves from O9 to O2.", "unstable_mode_per_cm": "149i", "that_mode_mostly_changes": ["O2–Si3", "O9–H17"], "free_energy_at_25_C_kJ_per_mol": {"ωB97M-V": 71.6, "PBE0-D3(BJ)": 68.5, "r²SCAN-D4": 58.3, "LC-ωPBE-D3(BJ)": 78.9, "CCSD(T)": 74.8, "ωB97M-V in C-PCM": 62.9}, "energy_without_thermal_terms_by_ωB97M-V_kJ_per_mol": -3.4, "centre": "Si3", "centre's_charge": 1.92, "centre's_neighbours": [{"atoms": "Si3–O2", "group": "OH(C), which leaves", "length_ang": 2.138, "bond_order": 0.27, "charge": -0.63, "hydrogen_bonds_accepted": 0}, {"atoms": "Si3–O4", "group": "OH", "length_ang": 1.644, "bond_order": 0.74, "charge": -0.95, "hydrogen_bonds_accepted": 0, "angle_from_the_leaving_atom": 89}, {"atoms": "Si3–O5", "group": "OH", "length_ang": 1.663, "bond_order": 0.71, "charge": -0.92, "hydrogen_bonds_accepted": 0, "angle_from_the_leaving_atom": 83}, {"atoms": "Si3–O6", "group": "OH", "length_ang": 1.643, "bond_order": 0.76, "charge": -0.96, "hydrogen_bonds_accepted": 0, "angle_from_the_leaving_atom": 85}, {"atoms": "Si3–F7", "group": "F", "length_ang": 1.67, "bond_order": 0.53, "charge": -0.64, "hydrogen_bonds_accepted": 0, "angle_from_the_leaving_atom": 175}], "other_changing_bonds": [{"atoms": "O2–H17", "length_ang": 1.062, "bond_order": 0.58}, {"atoms": "O9–H17", "length_ang": 1.422, "bond_order": 0.26}], "other_imaginary_modes_counted_as_real_per_cm": ["13i"]}, {"point": "the products' complex", "molecules": "SiH₂O₃F⁻ + CH₄O + 3 H₂O", "free_energy_at_25_C_kJ_per_mol": {"ωB97M-V": 24.4, "PBE0-D3(BJ)": 17.5, "r²SCAN-D4": 12.2, "LC-ωPBE-D3(BJ)": 31.7, "CCSD(T)": 23.2, "ωB97M-V in C-PCM": 20.6}, "energy_without_thermal_terms_by_ωB97M-V_kJ_per_mol": -53.2, "centre": "Si3", "centre's_charge": 1.92, "centre's_neighbours": [{"atoms": "Si3–O2", "group": "OH(C), which leaves", "length_ang": 3.554, "bond_order": 0, "charge": -0.65, "hydrogen_bonds_accepted": 1}, {"atoms": "Si3–O4", "group": "OH", "length_ang": 1.645, "bond_order": 0.73, "charge": -0.96, "hydrogen_bonds_accepted": 0}, {"atoms": "Si3–O5", "group": "OH", "length_ang": 1.643, "bond_order": 0.74, "charge": -0.96, "hydrogen_bonds_accepted": 0}, {"atoms": "Si3–O6", "group": "O", "length_ang": 1.582, "bond_order": 0.97, "charge": -1.09, "hydrogen_bonds_accepted": 2}, {"atoms": "Si3–F7", "group": "F", "length_ang": 1.636, "bond_order": 0.58, "charge": -0.61, "hydrogen_bonds_accepted": 0}]}], "barrier": {"at_25_C_kJ_per_mol": {"ωB97M-V": 71.6, "PBE0-D3(BJ)": 68.5, "r²SCAN-D4": 58.3, "LC-ωPBE-D3(BJ)": 78.9, "CCSD(T)": 74.8, "ωB97M-V in C-PCM": 62.9}, "range_over_the_methods_kJ_per_mol": 20.6, "that_range_as_percent_of_ωB97M-V's_barrier": 29, "by_ωB97M-V_it_runs": "from the separate reactants to saddle 2", "its_parts_by_ωB97M-V_kJ_per_mol": {"energy_in_a_vacuum": -52.7, "the_continuum": 49.3, "zero_point_energy": 11.7, "thermal_enthalpy": -8.3, "minus_T_times_entropy": 71.7}, "the_same_rise_by_the_structures'_B3LYP-D4_kJ_per_mol": 78.8}, "rates": [{"celsius": 25, "barrier_by_ωB97M-V_kJ_per_mol": 71.6, "log10_of_the_rate_per_second_with_1_mol_per_L_of_etchant": {"ωB97M-V": 0.2, "PBE0-D3(BJ)": 0.8, "r²SCAN-D4": 2.6, "LC-ωPBE-D3(BJ)": -1.0, "CCSD(T)": -0.3, "ωB97M-V in C-PCM": 1.8}, "log10_of_the_dilute_rate_constant_from_the_separate_reactants_by_ωB97M-V_L_per_mol_s": 0.2}, {"celsius": 80, "barrier_by_ωB97M-V_kJ_per_mol": 84.1, "log10_of_the_rate_per_second_with_1_mol_per_L_of_etchant": {"ωB97M-V": 0.4, "PBE0-D3(BJ)": 0.9, "r²SCAN-D4": 2.4, "LC-ωPBE-D3(BJ)": -0.6, "CCSD(T)": 0.0, "ωB97M-V in C-PCM": 1.7}}], "net_reaction": {"about": "That bond's reaction with the neutral reagent, between separate molecules in the continuum with no explicit water, each at 1 mol/L but for water, which is pure. Against eight measured equilibria, ωB97M-V's net reactions are 28 kJ/mol (109%) too favourable for the four in which HF replaces a borate's OH, and 6 (47%) off on average for the rest. Against the NBS tables (Wagman et al., J. Phys. Chem. Ref. Data 11, Suppl. 2, 1982), ωB97M-V in SMD hydrates a lone HF 14 kJ/mol (43%) too weakly, and a water 4 kJ/mol (16%) too strongly, which by itself makes the side with HF too high.", "smiles": "CO[Si](O)(O)O + F >> CO + O[Si](O)(O)F", "free_energy_at_25_C_kJ_per_mol": {"ωB97M-V": -43.4, "PBE0-D3(BJ)": -43.2, "r²SCAN-D4": -46.6, "LC-ωPBE-D3(BJ)": -42.4, "CCSD(T)": -43.6, "ωB97M-V in C-PCM": -41.1}, "energy_without_thermal_terms_by_ωB97M-V_kJ_per_mol": -38.7}, "other_saddles_or_held_points": {"about": "These are the structures' own B3LYP-D4 energies, with no thermal terms, above the reactants' complex. None is on the paths above.", "list": [{"between": ["the products' complex", "an adduct"], "is_a_saddle": true, "energy_kJ_per_mol": 93.6, "changing_bonds_ang": ["O–Si 2.28", "O–H 1.06", "O–H 1.44"]}, {"between": ["intermediate 1", "an adduct"], "is_a_saddle": true, "energy_kJ_per_mol": 94.3, "changing_bonds_ang": ["O–H 1.07", "O–H 1.40", "O–H 1.14", "O–H 1.29"]}]}, "starts_in_the_search": 8914, "series": ["Si(OH)₃ bound to a precursor's leftover group, in which what changes is the group that leaves", "Si(OH)₃–OCH₃ with each etchant"], "structures_ang": {"the separate cluster": ["C 0.261 1.029 1.605", "O 0.494 -0.170 0.859", "Si -0.060 -0.488 -0.638", "O -1.689 -0.574 -0.744", "O 0.528 -1.945 -1.089", "O 0.415 0.753 -1.590", "H 0.673 1.904 1.078", "H -0.818 1.183 1.771", "H 0.762 0.927 2.577", "H -2.152 -1.304 -0.304", "H 1.480 -2.113 -1.018", "H 0.107 0.798 -2.508"], "the reactants' complex": ["C -2.910 -0.072 -2.177", "O -1.890 -1.014 -1.851", "Si -0.654 -0.710 -0.815", "O 0.150 -2.130 -0.796", "O -1.292 -0.291 0.627", "O 0.319 0.478 -1.384", "F 0.088 1.174 2.180", "O 2.270 -0.179 2.438", "O 0.632 2.671 0.152", "O 2.500 -2.065 0.504", "H -2.480 0.846 -2.612", "H -3.581 -0.532 -2.917", "H -3.498 0.200 -1.285", "H 1.030 -2.131 -0.330", "H -0.756 0.275 1.265", "H 0.408 1.326 -0.871", "H 2.257 -0.580 3.319", "H 1.416 0.341 2.370", "H 0.417 2.189 1.001", "H -0.066 3.334 0.047", "H 3.214 -1.762 -0.077", "H 2.428 -1.368 1.210"], "saddle 1": ["C -1.442 2.211 1.389", "O -0.588 1.733 0.362", "Si -0.234 0.096 0.121", "O -1.791 -0.430 -0.126", "O 0.451 -0.207 1.594", "O 0.745 0.374 -1.177", "F 0.162 -1.981 -0.270", "O 1.017 -3.018 1.953", "O -0.167 3.625 -1.522", "O 1.731 -2.081 -2.335", "H -1.473 3.310 1.336", "H -1.073 1.919 2.386", "H -2.470 1.827 1.270", "H -1.826 -1.386 -0.280", "H 0.701 -1.127 1.807", "H 1.131 -0.398 -1.632", "H 0.726 -2.821 1.027", "H 1.964 -3.212 1.884", "H 0.389 3.231 -2.209", "H -0.295 2.897 -0.861", "H 1.228 -2.301 -3.134", "H 1.113 -2.260 -1.582"], "intermediate 1": ["C -0.271 -1.280 -1.882", "O -0.350 -0.240 -0.925", "Si -1.250 -0.397 0.551", "O -2.650 -0.841 -0.268", "O -0.924 1.226 0.893", "O -0.216 -1.605 1.126", "F -2.142 -0.486 2.079", "O 2.079 0.921 -0.948", "O 1.005 3.113 0.464", "O 2.525 -1.111 0.956", "H -0.018 -2.249 -1.417", "H 0.519 -1.034 -2.610", "H -1.220 -1.398 -2.431", "H -3.391 -1.026 0.325", "H -1.319 1.500 1.733", "H -0.471 -1.939 1.998", "H 1.168 0.519 -0.959", "H 1.922 1.779 -0.502", "H 2.518 -0.367 0.316", "H 0.272 2.459 0.582", "H 0.643 3.790 -0.127", "H 1.571 -1.333 1.045"], "saddle 2": ["C 1.103 -1.569 -0.479", "O 1.075 -0.392 0.318", "Si -0.067 -0.110 2.103", "O -1.301 -0.945 1.409", "O 1.165 -0.982 2.802", "O 0.104 1.492 1.778", "F -0.826 0.114 3.575", "O -1.052 1.501 -2.405", "O 0.877 1.830 -0.726", "O -2.228 -0.582 -1.128", "H 1.973 -1.543 -1.155", "H 1.196 -2.446 0.179", "H 0.185 -1.673 -1.079", "H -1.509 -0.826 0.450", "H 1.877 -1.207 2.187", "H 0.425 1.760 0.868", "H 1.068 0.503 -0.254", "H -1.613 2.290 -2.379", "H -0.268 1.701 -1.783", "H 1.708 2.260 -0.970", "H -1.811 0.178 -1.617", "H -2.079 -1.354 -1.694"], "the products' complex": ["C -1.840 -0.876 0.834", "O -0.870 -1.819 0.394", "Si 1.908 0.273 -0.342", "O 1.366 1.660 0.357", "O 2.717 -0.570 0.813", "O 0.817 -0.537 -1.152", "F 3.131 0.739 -1.323", "O -1.127 0.666 -2.428", "O 1.073 -2.236 2.227", "O -0.739 2.867 -0.893", "H -2.467 -1.353 1.602", "H -1.363 0.018 1.275", "H -2.490 -0.551 0.003", "H 0.621 2.133 -0.094", "H 2.169 -1.172 1.377", "H -0.241 -1.355 -0.242", "H -1.938 0.202 -2.171", "H -0.380 0.174 -1.955", "H 0.797 -1.846 3.070", "H 0.285 -2.143 1.627", "H -0.466 3.601 -1.464", "H -0.965 2.124 -1.514"]}, "run_times": ["search by a learned potential (OrbMol-v2) plus a model of solvation, 3 runs (10 to 22 atoms): 44 to 1,092 s each on 16 vCPUs (AMD EPYC, Intel Xeon).", "convergence of saddles, with the descents to their ends, by B3LYP-D4 in C-PCM water, in PySCF, 4 runs (22 atoms): 331 to 806 s each on 8 vCPUs (AMD EPYC, Intel Xeon).", "relaxation of the lowest candidates by B3LYP-D4 in C-PCM water, in PySCF, 3 runs (22 atoms): 271 to 378 s each on 8 vCPUs (AMD EPYC).", "vibrations by B3LYP-D4 in C-PCM water, in PySCF, 5 runs (22 atoms): 328 to 475 s each on 16 vCPUs (AMD EPYC, Intel Xeon).", "def2-TZVPD single points in PySCF, in four functionals in SMD water, and in ωB97M-V also in C-PCM and a vacuum, 12 runs (2 to 22 atoms): 11 to 608 s each on 4 vCPUs (AMD EPYC, Intel Xeon).", "relaxation of the lowest candidates by B3LYP-D4 in C-PCM water, in PySCF, 5 runs (2 to 12 atoms): 12 to 149 s each on 4 vCPUs (AMD EPYC, Intel Xeon).", "vibrations by B3LYP-D4 in C-PCM water, in PySCF, 5 runs (2 to 12 atoms): 7 to 253 s each on 4 vCPUs (AMD EPYC, Intel Xeon).", "search by a learned potential (OrbMol-v2) plus a model of solvation, 3 runs (2 to 8 atoms): 11 to 142 s each on 4 vCPUs (AMD EPYC)."]}